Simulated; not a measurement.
{"formula": "La2O3", "space_group": "Ia-3", "property": "phonon spectrum", "method": {"name": "harmonic phonons by finite displacements in r²SCAN", "program": "The DFT code for the forces and phonopy 4.13 for the interpolation, with our own scripts for the force constants and sums", "known_error": "In our tests of r²SCAN on insulators without moments, the highest optical frequency at Γ, without any longitudinal shift, was typically 1.3% from the measured one (91 crystals) and the entropy at 298 K 1.2% (62), with nine in ten within about 6 and 4%, but one soft polar mode was 30% too low."}, "notes": ["The force constants are from frozen waves at 2 distinct wavevectors, on a superlattice that is at least 11 Å across.", "The LO–TO splitting is from Born charges and ε∞ found by perturbation theory with r²SCAN.", "The optical frequencies at Γ are without the shift of the longitudinal modes.", "The sums over the modes are given whether or not the crystal survives to each temperature, and leave out anharmonicity and thermal expansion.", "An instability between the calculated wavevectors could be missed, as could a weak one to a uniform strain.", "The Debye temperature is that of a Debye spectrum with the same mean frequency, and can lie far from the usual one, which rests on the sound waves.", "The dispersion's lines are in the reciprocal axes of the conventional cell, and run from Γ up to the wave that doubles the primitive cell. A point with * is interpolated, which is least sure for the lowest branches, and can make a real mode imaginary. At ζ = 0 the longitudinal modes have their shift for that direction. Only the lowest and the highest modes are listed, and … stands for the rest.", "The remaining notes are on the crystal's structure and ground state.", "The gap in r²SCAN is typically 20 to 30% too narrow, by our tests."], "values": {"has_imaginary_modes": false, "highest_frequency_cm-1": 538, "optical_frequencies_at_gamma_cm-1": [76, 81, 81, 81, 89, 89, 91, 91, 91, 94, 94, 94, 110, 110, 110, 115, 121, 121, 121, 126, 126, 126, 132, 132, 132, 141, 141, 141, 143, 143, 162, 171, 171, 171, 175, 175, 175, 176, 176, 177, 177, 177, 219, 219, 219, 225, 225, 225, 237, 243, 243, 243, 247, 247, 247, 252, 252, 252, 255, 255, 255, 259, 259, 272, 272, 272, 272, 272, 273, 273, 273, 279, 279, 279, 288, 295, 295, 299, 299, 299, 302, 302, 302, 313, 313, 318, 320, 320, 320, 335, 344, 344, 344, 345, 345, 345, 356, 356, 356, 362, 362, 362, 450, 472, 472, 472, 491, 491, 491, 496, 503, 503, 512, 512, 512, 512, 512], "highest_longitudinal_frequency_at_gamma_cm-1": 538, "frequencies_at_zone_boundary_cm-1": {"H": [68, 68, 70, 70, 70, 77, 77, 77, 80, 85, 88, 88, 88, 88, 88, 100, 100, 100, 102, 102, 123, 123, 123, 130, 131, 131, 131, 141, 141, 141, 146, 146, 146, 154, 169, 169, 169, 173, 173, 173, 185, 185, 189, 189, 193, 201, 201, 201, 213, 220, 220, 224, 224, 224, 237, 237, 237, 248, 248, 248, 250, 250, 260, 260, 260, 264, 264, 268, 268, 268, 283, 283, 283, 283, 291, 291, 291, 291, 291, 297, 306, 306, 306, 311, 311, 311, 312, 312, 312, 334, 334, 334, 335, 340, 345, 345, 354, 354, 354, 355, 355, 355, 362, 362, 466, 466, 466, 479, 486, 486, 486, 492, 492, 492, 514, 514, 514, 531, 531, 531]}, "dispersion_cm-1": {"(ζ, 0, 0)": {"ζ = 0": [0, 0, 0, 76, 81, 81, 81, 89, 89, 91, 91, 91, 94, 94, 94, 110, 110, 110, 115, 121, 121, 121, 126, 126, 127, 132, 132, 132, 141, 141, "…", 496, 503, 503, 512, 512, 512, 512, 512, 538], "ζ = 1/2*": [40, 41, 74, 77, 77, 80, 80, 81, 85, 87, 89, 90, 91, 95, 99, "…", 509, 511, 519, 523, 534], "ζ = 1": [68, 68, 70, 70, 70, 77, 77, 77, 80, 85, 88, 88, 88, 88, 88, 100, 100, 100, 102, 102, 123, 123, 123, 130, 131, 131, 131, 141, 141, 141, 146, 146, 146, 154, "…", 479, 486, 486, 486, 492, 492, 492, 514, 514, 514, 531, 531, 531]}, "(ζ, ζ, 0)": {"ζ = 0": [0, 0, 0, 76, 81, 81, 81, 89, 89, 91, 91, 91, 94, 94, 94, 110, 110, 110, 115, 121, 121, 121, 126, 126, 127, 132, 132, 132, 141, 141, "…", 496, 503, 503, 512, 512, 512, 512, 512, 538], "ζ = 1/4*": [30, 32, 53, 72, 77, 78, 81, 87, 87, 89, 93, 95, 97, 99, 100, "…", 509, 510, 513, 518, 536], "ζ = 1/2*": [56, 56, 60, 60, 75, 75, 86, 86, 87, 87, 92, 92, 98, 98, 99, 99, 111, 111, 113, 113, 114, 114, 119, 119, 123, 123, 127, 127, 136, 136, "…", 495, 495, 503, 503, 508, 508, 511, 511, 527, 527]}, "(ζ, ζ, ζ)": {"ζ = 0": [0, 0, 0, 76, 81, 81, 81, 89, 89, 91, 91, 91, 94, 94, 94, 110, 110, 110, 115, 121, 121, 121, 126, 126, 127, 132, 132, 132, 141, 141, "…", 496, 503, 503, 512, 512, 512, 512, 512, 538], "ζ = 1/2*": [61, 61, 61, 61, 65, 65, 65, 65, 95, 95, 95, 95, 105, 105, 105, 105, 112, 112, 112, 112, 120, 120, 120, 120, 131, 131, 131, 131, 137, 137, 137, 137, 143, 143, 143, 143, 181, 181, 181, 181, 191, 191, 191, 191, 200, 200, 200, 200, 233, 233, 233, 233, 239, 239, 239, 239, 255, 255, 255, 255, "…", 359, 359, 359, 359, 471, 471, 471, 471, 492, 492, 492, 492, 504, 504, 504, 504, 518, 518, 518, 518], "ζ = 1": [68, 68, 70, 70, 70, 77, 77, 77, 80, 85, 88, 88, 88, 88, 88, 100, 100, 100, 102, 102, 123, 123, 123, 130, 131, 131, 131, 141, 141, 141, 146, 146, 146, 154, "…", 479, 486, 486, 486, 492, 492, 492, 514, 514, 514, 531, 531, 531]}}, "density_of_states": {"bin_width_cm-1": 40, "percent_of_modes": [0, 5, 13, 10, 9, 7, 15, 15, 11, 1, 0, 3, 8, 2]}, "mean_frequency_cm-1": 254, "mean_frequency_by_element_cm-1": {"La": 141, "O": 329}, "debye_temperature_of_the_mean_frequency_K": 486, "widest_gap_cm-1": 87, "branch_groups": [{"branches": 104, "range_cm-1": [0, 363], "kinetic_energy_percent": {"O": 54, "La": 46}}, {"branches": 16, "range_cm-1": [450, 538], "kinetic_energy_percent": {"O": 96}}], "zero_point_energy_meV_per_atom": 47.1, "vibrational_free_energy_meV_per_atom": {"50 K": 47, "100 K": 45, "200 K": 32, "298 K": 10, "600 K": -97, "1000 K": -297}, "vibrational_entropy_J_per_K_mol_atoms": {"50 K": 1.9, "100 K": 7.0, "200 K": 17.3, "298 K": 25.4, "600 K": 41.5, "1000 K": 54.0}, "isochoric_heat_capacity_J_per_K_mol_atoms": {"50 K": 4.2, "100 K": 10.9, "200 K": 18.7, "298 K": 21.6, "600 K": 24.0, "1000 K": 24.6}, "isochoric_specific_heat_at_298_K_J_per_g_K": 0.332, "mean_on_site_force_constant_N_per_m": {"La": 198, "O": 111}, "rms_displacement_along_one_axis_at_298_K_Å": {"La": 0.07, "O": 0.088}, "rms_displacement_along_one_axis_at_0_K_Å": {"La": 0.032, "O": 0.06}}, "measured": ["Measured on La2O3 (P-3m1): Debye temperature 433 K.", "Measured on La2O3 (P-3m1): heat capacity 108.8 J/(mol K) (298.15 K, evaluated compilation).", "Measured on La2O3 (P-3m1): highest zone-centre phonon 408 cm⁻¹ (single crystal, Raman spectroscopy).", "Measured on La2O3 (P-3m1): standard entropy 127.32 J/(mol K) (298 K).", "Measured on La2O3 (P-3m1): standard entropy 30.6 cal/(mol K) (298 K)."], "structure": {"cell": {"a": 11.379}, "sites": [["La", "8a", 0, 0, 0], ["La", "24d", 0.2789, 0, 0.25], ["O", "48e", 0.102, 0.1393, 0.6285]], "relaxed_in": "r²SCAN", "starting_structure": "a calculated one from the Materials Project"}, "ground_state": {"method": "r²SCAN", "program": "dft", "energy_above_hull_meV_per_atom": 0, "magnetic_order": "none"}, "notes_on_the_results": {"notes": ["The zone's boundary is listed only where a wave doubles the cell. The softest mode there has 87% of its kinetic energy on La and 13% on O."]}, "run_times": {"this_property": ["r²SCAN single point (40 atoms, 16 k-points): 31 s on 4 vCPUs (AMD EPYC).", "r²SCAN single point, 18 runs: from 14 s (40 atoms, 16 k-points) to 52 s (80 atoms, 2×2×2 k-mesh) on 16 vCPUs (AMD EPYC), summing to 8.1 min.", "r²SCAN DFPT permittivity and Born charges with their ground state (40 atoms, 3×3×3 k-mesh, 3×3×3 k-mesh for the density and further k-points of its own for the field's response): 28 s on 16 vCPUs (AMD EPYC).", "phonopy, phonon spectrum and thermal properties from given force constants (40 atoms): 6 s on 4 vCPUs (AMD EPYC).", "phonopy, phonon density of states from given force constants (40 atoms): 3 s on 4 vCPUs (AMD EPYC).", "phonopy, phonon dispersion from given force constants (40 atoms): 2 s on 4 vCPUs (AMD EPYC).", "Together these used 2.3 vCPU-hours."]}}